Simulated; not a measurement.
{"formula": "Y2Pd21Si6", "space_group": "Fm-3m", "property": "orbital make-up of the electronic states", "method": {"name": "r²SCAN, with Löwdin's projections of the states", "program": "our DFT code", "known_error": "In our tests on 61 crystals, our DFT code and VASP agreed within 0.05 eV on a centre and 1 point on a share nine times in ten, but another choice of orbitals often changes a share by 10 to 60% of itself, and typically moves a centre by 0.1 eV, or by 0.3 for an early metal's d and 0.7 for a metal's p."}, "notes": ["Our DFT code projects the states on free atoms' orbitals, made orthogonal by Löwdin's method, and our own script averages over energy, so counts and shares are approximate.", "A shell's centre is the mean energy of the middle 80% of its filled states, over all its element's atoms, and its marks are the means around their 10% and 90% points. Its count includes its share of the bonds, so a formally empty shell has one too.", "Energies are from the Fermi level, and states are counted down to −12 eV, or −17 for Y 4d and Si 3p. A shell may have gaps between its marks, so its centre is a mean and needn't be a level. Weight in a distant band can pull a mark far out, and the centre too.", "Densities of states are of both spins, and are converged to about 5%, except beside narrow peaks and in dips. Those at the Fermi level are averaged over about 0.1 eV, so beside a steep edge they take in its tail.", "The rest of the states lies in shells that aren't named, such as most elements' outer s, or in no orbital, as between the atoms. Most metals' empty p shells aren't projected on, so their neighbours' counts and shares take in part of that weight.", "The d shell of Y is wide enough to take in part of the neighbours' states, so its weight in the filled states and at the Fermi level can be too high."], "values": {"filled_shells": {"Y 4d": {"electrons_per_atom": 1.8, "centre_eV": -2.95, "lower_mark_eV": -5.1, "upper_mark_eV": -0.6}, "Pd 4d": {"electrons_per_atom": 9.3, "centre_eV": -3.19, "lower_mark_eV": -5.2, "upper_mark_eV": -1.3}, "Si 3p": {"electrons_per_atom": 2.7, "centre_eV": -4.49, "lower_mark_eV": -6.4, "upper_mark_eV": -0.8}}, "states_at_the_fermi_level_per_eV_per_atom": 0.47, "mean_states_per_eV_per_atom_in_ranges_from_the_fermi_level": {"−1.5 to 0 eV": 0.78, "−0.3 to 0 eV": 0.34, "0 to 0.3 eV": 0.38, "0 to 1.5 eV": 0.27}, "shares_at_the_fermi_level_percent": {"Pd 4d": 45, "Si 3p": 24, "Y 4d": 6, "the rest": 25}, "states_at_the_fermi_level_per_eV_per_atom_of_its_element": {"Y 4d": 0.42, "Pd 4d": 0.29, "Si 3p": 0.54}}, "structure": {"cell": {"a": 12.144}, "sites": [["Y", "8c", 0.25, 0.25, 0.25], ["Pd", "4a", 0, 0, 0], ["Pd", "32f", 0.3841, 0.3841, 0.3841], ["Pd", "48h", 0, 0.1724, 0.1724], ["Si", "24e", 0.2645, 0, 0]], "relaxed_in": "r²SCAN", "starting_structure": "a calculated one from the Alexandria database"}, "ground_state": {"method": "r²SCAN", "program": "our DFT code", "energy_above_hull_meV_per_atom": 1, "magnetic_order": "none"}, "notes_on_the_results": {"notes": ["Within 1.5 eV of the Fermi level the density of states, per eV and atom and averaged over about 0.1 eV, is highest (1.57) at −1.40 eV. Within 1.5 eV of the Fermi level it is lowest (0.096) at +1.10 eV."]}, "run_times": {"this_property": ["Our DFT code, r²SCAN single point with density of states (29 atoms, 5×5×5 k-mesh, 10×10×10 k-mesh for the density of states): 49 s on 16 vCPUs (Intel Xeon)."]}}